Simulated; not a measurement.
{"formula": "BaO", "space_group": "Fm-3m", "property": "surface energy and band edges", "of": {"face": "(1 1 0)", "termination": "half a plane of BaO, with BaO at 1.96 Å beneath it as cut"}, "method": {"name": "r²SCAN on a slab, with HSE06 for the band edges that are marked so", "program": "dft", "known_error": "In our tests on ten faces, ionisation energies were on average 0.4 eV off in HSE06 and 0.8 in r²SCAN, and up to 1.1 and 1.7 too low (MgO), and seven faces' affinities 0.3 and 0.4 eV off on average, and up to 0.9 and 1.2; the surface energy is untested."}, "notes": ["The cut leaves half of one plane on each side, and a face that ends in a whole plane can have very different values. The measurements needn't be of this ending.", "The cut breaks 18.4 Ba–O (2.77 Å) bonds per nm², for the two new faces together.", "The slab is bare and stoichiometric. A learned potential (PET-OMat) chose its cut and starting positions, from which r²SCAN relaxed it, with its middle held. A reconstruction may have been missed.", "The remaining notes are on the crystal's structure and ground state.", "The gap in r²SCAN is typically 20 to 30% too narrow, by our tests."], "values": {"surface_energy_J_per_m2": 0.6, "ionisation_energy_eV": 3.18, "electron_affinity_eV": 0.81, "ionisation_energy_hse06_eV": 3.78, "electron_affinity_hse06_eV": 0.46, "gap_at_face_eV": 2.38, "tensile_surface_stress_averaged_over_directions_N_per_m": 0.5, "outer_atoms_move_out_from_slab_middle_A": {"Ba": -0.22, "O": -0.41}}, "measured": ["The measured electron affinity is 0.57 eV (quoted on the web site homepages.ucl.ac.uk).", "A measured value depends on the face, and on how clean and flat the surface was.", "Measured on BaO (Fm-3m): electron affinity 1 eV (single crystal, approximate value, optical).", "Measured on BaO (Fm-3m): electron affinity 1.3 eV.", "Measured on BaO (Fm-3m): electron affinity 1 eV.", "Measured on BaO (Fm-3m): ionisation energy 5 eV (photoemission threshold)."], "structure": {"cell": {"a": 5.544}, "sites": [["Ba", "4a", 0, 0, 0], ["O", "4b", 0.5, 0.5, 0.5]], "relaxed_in": "r²SCAN", "starting_structure": "a measured one from the Crystallography Open Database", "slab": {"atoms": 44, "thickness_A": 21.6, "surface_cell": {"a": 5.54, "b": 7.84, "gamma": 90.0}}}, "ground_state": {"method": "r²SCAN", "program": "dft", "energy_above_hull_meV_per_atom": 0, "magnetic_order": "none"}, "notes_on_the_results": {"notes": ["Another cut of this face gives 0.84 J/m²."]}, "run_times": {"this_property": ["The learned potential PET-OMat, first guess at the structure, which DFT may not use (2 atoms): 9 s on 4 vCPUs (AMD EPYC).", "The learned potential PET-OMat, screening and relaxations of candidate slabs, 3 runs (at most 128 atoms): from 21 s (1 face) to 44 s (7 faces) on 16 vCPUs (AMD EPYC), summing to 92 s.", "r²SCAN relaxation in a fixed cell, 3 runs (cell with vacuum): from 12 s (12 atoms, 25 k-points, 3 steps) to 25 s (16 atoms, 15 k-points, 4 steps) on 4 vCPUs (AMD EPYC), summing to 62 s.", "r²SCAN relaxation in a fixed cell, 7 runs (cell with vacuum): from 19 s (22 atoms, 15 k-points, 5 steps) to 3.3 min (72 atoms, 6 k-points, 7 steps) on 16 vCPUs, summing to 9.7 min.", "r²SCAN single point, 16 runs: from 1 s (2 atoms, 324 k-points) to 51 s (52 atoms, 3 k-points, cell with vacuum) on 4 vCPUs (AMD EPYC), summing to 4.0 min.", "r²SCAN single point, 4 runs (cell with vacuum): from 18 s (44 atoms, 12 k-points) to 63 s (72 atoms, 8 k-points) on 16 vCPUs, summing to 2.5 min.", "r²SCAN single point with band energies, 5 runs (cell with vacuum): from 12 s (16 atoms, 36 k-points, bands at 23 k-points) to 2.1 min (72 atoms, 8 k-points, bands at 18 k-points) on 16 vCPUs, summing to 4.8 min.", "r²SCAN single point with band energies (2 atoms, 6×6×6 k-mesh, bands at 1 k-point): 1 s on 4 vCPUs (AMD EPYC).", "HSE06 single point, 6 runs: from 5 s (2 atoms, 6×6×6 k-mesh) to 13 min (52 atoms, 3 k-points, cell with vacuum) on 16 vCPUs, summing to 26 min.", "Together these used 12 vCPU-hours.", "These runs were for 5 cuts of its faces together."]}}